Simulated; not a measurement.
{"formula": "YVF7", "space_group": "P2_1/c", "property": "lattice thermal conductivity", "of": {"temperature_K": 300}, "method": {"name": "the phonons' Boltzmann equation with three-phonon, four-phonon and isotope scattering but none by spins, and wave-like tunnelling between branches, on forces from r²SCAN+U", "program": "The DFT code, phono3py 4.13 and FourPhonon 1.3, with our own scripts for the force constants", "known_error": "In our test of r²SCAN near 300 K on 44 crystals that are bonded in three dimensions, it lay typically 13% above single crystals' measured values and 50% above polycrystals', and one in ten was off by a factor of 2. None of those was a metal or a magnet, or held hydrogen."}, "notes": ["The crystal is taken as perfectly ordered, and any mixing of its elements on one kind of site, as in a solid solution, would usually lower the conductivity, and greatly if their masses differ widely.", "The conductivity is a mean over directions, for the perfect lattice as it is at 0 K, whether or not that survives to this temperature.", "The force constants were fitted to the forces in 70 randomly displaced supercells, with Born charges found by perturbation theory with PBEsol+U, on the crystal as relaxed in that, with a U of 2.4 eV on V.", "The forces are those of the ferromagnetic state that was calculated, at 0 K. Heat that the spins carry is left out, and so is their scattering of phonons. That scattering would lower the lattice's part, above all where the spins are disordered. In our test at 300 K, MnF₂, MnO and MnTe, and NiO and Fe₂O₃ with a U, came out at 0.7 to 1.4 times their measured conductivities, but Cr₂O₃ at 3.4 times.", "The strongest bonds set the cubic forces' share, which says little of a loosely held atom.", "The carriers' medians are weighted by the heat that each mode carries, and that of the free path needn't be the product of the other two. These medians follow whichever modes still carry the heat, so more scattering can raise them.", "Branches are counted from the lowest at each wavevector.", "The phonons' mesh has 135 wavevectors, and a listed mode's share of the heat is that of all its equivalent wavevectors together. The modes nearest Γ also stand for the longer waves that the mesh misses, so their shares, and those of the lowest frequencies, depend on the mesh.", "Tunnelling between branches is in the conductivity, and is left out of the shares of the heat and of the medians.", "An element's sites are numbered in the order in which the structure lists them.", "The heat capacity and the diffusivity too are the vibrations' alone.", "Wavevectors q are in the reciprocal axes of the conventional cell.", "The remaining notes are on the crystal's structure and ground state.", "In our tests on five chlorides and bromides, the gap in r²SCAN with a U was up to 1.5 eV too narrow. We have tested no fluoride, whose gap may be several eV too narrow.", "r²SCAN+U can choose the wrong magnetic order, or give one to a crystal that really has none.", "A U can give moments to a compound with one d electron that really has none, as it does the metal SrVO₃, and VO₂, whose ions really pair."], "caution": "The crystal's structure or ground state is in some doubt; see the notes after the results.", "values": {"conductivity_W_per_m_K": 2.2, "conductivity_by_axis_W_per_m_K": {"a": 2.0, "b": 2.4, "c": 2.3}, "principal_conductivities_W_per_m_K": [1.9, 2.3, 2.4], "isotopically_pure_conductivity_W_per_m_K": 2.2, "conductivity_in_100_nm_grains_W_per_m_K": 1.9, "conductivity_by_axis_within_one_100_nm_grain_W_per_m_K": {"a": 1.8, "b": 2.1, "c": 2.0}, "frequency_below_which_heat_is_carried_in_100_nm_grains_cm-1": {"50%": 59, "90%": 482}, "percent_of_heat_by_the_lowest_three_branches_in_100_nm_grains": 65, "lattice_thermal_diffusivity_mm2_per_s": 0.87, "isochoric_heat_capacity_MJ_per_m3_K": 2.53, "heat_carriers": {"median_free_path_nm": 15, "median_speed_km_per_s": 3.0, "median_lifetime_ps": 4.2, "percent_of_heat_capacity_that_carries_half_the_heat": 0.66}, "frequency_below_which_heat_is_carried_cm-1": {"50%": 52, "90%": 322}, "percent_of_heat_by_frequency_cm-1": {"0 to 100": 79, "100 to 200": 8, "200 to 300": 3, "300 to 400": 1, "400 to 500": 2, "500 to 600": 4, "over 600": 3}, "percent_of_heat_by_branch": {"1": 30, "2": 25, "3": 15, "4": 3, "5": 1, "6": 1, "7 to 108": 24}, "modes_that_carry_the_most_heat": [{"branch": 1, "at": "q = (1/5, 1/9, 0)", "equivalent_wavevectors": 4, "frequency_cm-1": 34, "speed_km_per_s": 4.3, "lifetime_ps": 9.4, "percent_of_heat": 4.1}, {"branch": 1, "at": "q = (0, 1/9, 0)", "equivalent_wavevectors": 2, "frequency_cm-1": 19, "speed_km_per_s": 2.9, "lifetime_ps": 41, "percent_of_heat": 3.7}, {"branch": 3, "at": "q = (0, 1/9, 0)", "equivalent_wavevectors": 2, "frequency_cm-1": 32, "speed_km_per_s": 4.6, "lifetime_ps": 13, "percent_of_heat": 3.0}, {"branch": 2, "at": "q = (1/5, 1/9, −1/3)", "equivalent_wavevectors": 4, "frequency_cm-1": 32, "speed_km_per_s": 3.0, "lifetime_ps": 12, "percent_of_heat": 2.9}, {"branch": 1, "at": "q = (0, 1/9, 1/3)", "equivalent_wavevectors": 4, "frequency_cm-1": 33, "speed_km_per_s": 3.0, "lifetime_ps": 12, "percent_of_heat": 2.9}, {"branch": 1, "at": "q = (1/5, 1/9, −1/3)", "equivalent_wavevectors": 4, "frequency_cm-1": 31, "speed_km_per_s": 3.1, "lifetime_ps": 10, "percent_of_heat": 2.6}, {"branch": 2, "at": "q = (1/5, 1/9, 0)", "equivalent_wavevectors": 4, "frequency_cm-1": 40, "speed_km_per_s": 4.1, "lifetime_ps": 6.5, "percent_of_heat": 2.6}, {"branch": 3, "at": "q = (1/5, 0, −1/3)", "equivalent_wavevectors": 2, "frequency_cm-1": 52, "speed_km_per_s": 4.4, "lifetime_ps": 7.5, "percent_of_heat": 2.4}], "heat_capacity_weighted_anharmonic_linewidth_percent_of_frequency": 3.7, "cubic_forces_at_classical_thermal_displacements_percent_of_harmonic": 18, "four_phonon_percent_of_heat_carrying_phonons_scattering": 13, "tunnelling_percent_of_conductivity": 27}, "structure": {"cell": {"a": 8.703, "b": 5.419, "c": 11.654, "beta": 117.06}, "sites": [["Y", "4e", 0.1919, 0.2412, 0.2693], ["V", "4e", 0.2734, 0.7468, 0.0448], ["F", "4e", 0.0308, 0.589, 0.7291], ["F", "4e", 0.0435, 0.7411, 0.9533], ["F", "4e", 0.2527, 0.5472, 0.1691], ["F", "4e", 0.2684, 0.0242, 0.1374], ["F", "4e", 0.2858, 0.038, 0.4568], ["F", "4e", 0.2937, 0.5523, 0.4232], ["F", "4e", 0.4945, 0.2347, 0.3616]], "relaxed_in": "r²SCAN+U (U = 1 eV on V)", "starting_structure": "a guess, made by putting other elements into another crystal's structure, and relaxing or resizing it with learned potentials"}, "ground_state": {"method": "r²SCAN+U", "program": "dft", "energy_above_hull_meV_per_atom": 0, "magnetic_order": "ferromagnetic", "kind_of_order_is_decided_in_this_method": false}, "notes_on_the_results": {"notes": ["The direction of the lowest principal value lies 8° from the normal to b and c.", "The conductivity would be 12% higher without four-phonon scattering, and unchanged in the relaxation-time approximation.", "Our own correction for the longest sound waves, which phono3py's mesh samples poorly, gives 13% of the conductivity.", "The grains' walls are taken to scatter every phonon. The conductivity in grains includes 0.60 W/(m K) of tunnelling, which was calculated again with the walls' scattering added to the modes' widths. The values by axis within one grain include tunnelling.", "Tunnelling isn't calculated again for the mean values without four-phonon scattering and with one isotope of each element, but is held at 0.60 W/(m K).", "By the fitted force constants, the lowest optical mode at Γ is 64 cm⁻¹, with 82% of its kinetic energy on F (21% on F6 and 18% on F5) and 16% on Y; and the lowest mode of the waves that double the cell, at q = (1/2, 0, 0), is 42 cm⁻¹, moving the atoms mostly along b, with 46% of its kinetic energy on F (10% on F5), 36% on Y and 18% on V. A mode can be low because its atoms are heavy, so these shares needn't show which atom is held most loosely.", "A separate calculation of its harmonic spectrum, by frozen waves, found no imaginary mode at its own wavevectors.", "The remaining notes are on the crystal's structure and ground state.", "The magnetic order is undecided, since the lowest states are too close to rank with confidence.", "The gap depends on the order: in r²SCAN+U and on the same k-points, another state, with opposed spins and no net moment, has a gap that is 0.11 eV wider."]}, "run_times": {"this_property": ["Drawing of randomly displaced supercells: 5 s on 4 vCPUs (AMD EPYC).", "r²SCAN+U single point, 74 runs (spin-polarised): from 49 s (108 atoms, 6 k-points) to 15 min (180 atoms, 4 k-points) on 16 vCPUs, summing to 5.3 h.", "PBEsol+U single point, 2 runs (36 atoms, 24 k-points, spin-polarised): 33 to 44 s each on 4 vCPUs (Intel Xeon).", "PBEsol+U single point (36 atoms, 96 k-points, spin-polarised): 17 s on 16 vCPUs (AMD EPYC).", "PBEsol+U search for the lowest filling of the orbitals (36 atoms, 9 k-points, spin-polarised, light settings): 5.3 min on 4 vCPUs (Intel Xeon).", "PBEsol+U relaxation (36 atoms, 24 k-points, spin-polarised, 6 steps): 42 s on 16 vCPUs (Intel Xeon).", "PBEsol+U single point with band energies, 2 runs (36 atoms, 96 k-points, spin-polarised): 26 s (bands at 61 k-points) and 52 s (bands at 42 k-points) on 16 vCPUs.", "PBEsol+U DFPT permittivity and Born charges with their ground state (36 atoms, 50 k-points, further k-points of its own for the field's response, spin-polarised): 2.5 min on 16 vCPUs (AMD EPYC).", "phono3py and FourPhonon, phonon Boltzmann transport with three-phonon scattering and randomly sampled four-phonon processes, after a fit of force constants to given forces (36 atoms, 135 three-phonon q-points): 16 min on 16 vCPUs (Intel Xeon).", "Together these used 91 vCPU-hours."]}}